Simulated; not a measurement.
{"formula": "Nd4Ni3O8", "space_group": "I4/mmm", "property": "band gap", "method": {"name": "HSE06, without phonons or spin–orbit coupling", "program": "our DFT code", "known_error": "In our tests on 44 magnetic insulators of 3d metals, HSE06 missed the measured gap, mostly an edge of absorption, by 0.7 eV on average, and was usually too wide."}, "notes": ["Whether the gap is direct is judged in the zone of the magnetic cell, which is twice as large as the crystal's primitive cell and folds its bands.", "Real 4f levels can lie within the gap, and absorb light below it.", "The remaining notes are on the crystal's structure and ground state.", "Nd is calculated as trivalent, with its 4f electrons held in the core, so their moment and levels are left out. Its PAW file is pslibrary's, regenerated with an added f projector that was set by agreement with VASP.", "r²SCAN+U can choose the wrong magnetic order, or give one to a crystal that really has none."], "caution": "The crystal's structure or ground state is in some doubt; see the notes after the results.", "values": {"band_gap_eV": 1.5, "gap_type": "indirect", "least_direct_gap_eV": 1.84, "sizes_of_the_largest_moments_within_atomic_spheres_μB": {"Ni": 1.43}}, "structure": {"cell": {"a": 3.981, "c": 25.025}, "sites": [["Nd", "4e", 0, 0, 0.2987], ["Nd", "4e", 0, 0, 0.4337], ["Ni", "2a", 0, 0, 0], ["Ni", "4e", 0, 0, 0.1192], ["O", "4c", 0, 0.5, 0], ["O", "4d", 0, 0.5, 0.25], ["O", "8g", 0, 0.5, 0.1255]], "relaxed_in": "r²SCAN+U (U = 2.4 eV on Ni)", "starting_structure": "a measured one from the Crystallography Open Database"}, "ground_state": {"method": "r²SCAN+U", "program": "our DFT code", "energy_above_hull_meV_per_atom": 134, "band_gap_eV": 1.0, "magnetic_order_without_4f_moments": "antiferromagnetic"}, "notes_on_the_results": {"notes": ["The remaining notes are on the crystal's structure and ground state.", "The lowest calculated mixture of competing phases rests on the fitted energy of Ni, with which that metal's compounds are usually off by 0.1 eV for each of its atoms, and seldom by over 0.3. Alloys and other metal-rich compounds of Ni are left out in r²SCAN+U, and one of them might lower the mixture."]}, "run_times": {"this_property": ["Our DFT code, HSE06 single point with band energies (30 atoms, 20 k-points, bands at 4 k-points, spin-polarised): 16 min on 16 vCPUs (AMD EPYC).", "Our DFT code, PBEsol+U single point (30 atoms, 9 k-points, spin-polarised): 2.2 min on 4 vCPUs (AMD EPYC).", "Our DFT code, HSE06 single point (30 atoms, 20 k-points, spin-polarised): 6.8 min on 16 vCPUs (AMD EPYC).", "Together these used 6.1 vCPU-hours."]}}